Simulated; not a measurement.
{"formula": "BaCa(CO3)2", "space_group": "P2_1/m", "property": "point defect", "of": {"defect": "O vacancy", "site": ["O", "4f", 0.3475, 0.5394, 0.1064]}, "method": {"name": "DD-RSH-CAM supercell at one k-point, with the atoms held where r²SCAN left them after a search in PBEsol, and corrected for its size", "program": "VASP 6.6.1, with our DFT code for the band gap and the permittivities, and pydefect 0.10.1 for the correction", "known_error": "Seven anion vacancies' levels were 0.2 eV from measured ones on average."}, "notes": ["Only the nearest neighbours are listed, so longer bonds may be left out.", "The remaining notes are on the crystal's structure and ground state.", "The gap in r²SCAN is typically 20 to 30% too narrow, by our tests."], "caution": "Some of these results are doubtful; see the notes after them.", "structure": {"cell": {"a": 6.541, "b": 5.249, "c": 8.094, "beta": 106.21}, "sites": [["Ba", "2e", 0.2102, 0.25, 0.3518], ["Ca", "2e", 0.3038, 0.25, 0.8767], ["C", "2e", 0.7478, 0.25, 0.399], ["C", "2e", 0.7531, 0.25, 0.8854], ["O", "2e", 0.64, 0.25, 0.5085], ["O", "2e", 0.9374, 0.25, 0.8638], ["O", "4f", 0.1923, 0.5382, 0.6538], ["O", "4f", 0.3475, 0.5394, 0.1064]], "relaxed_in": "r²SCAN", "starting_structure": "a measured one from the Crystallography Open Database"}, "values": {"host_band_gap_eV": 9.44, "stable_charges": [2, 0, -1, -2], "further_charges_may_be_stable": true, "transition_levels": [{"charges": "+2/0", "above_valence_band_eV": 4.37, "below_conduction_band_eV": 5.07}, {"charges": "0/-1", "above_valence_band_eV": 7.62, "below_conduction_band_eV": 1.82}, {"charges": "-1/-2", "above_valence_band_eV": 8.47, "below_conduction_band_eV": 0.97}]}, "ground_state": {"method": "r²SCAN", "program": "our DFT code", "energy_above_hull_meV_per_atom": 0, "magnetic_order": "none"}, "notes_on_the_results": {"notes": ["Charges from +2 to −2 were calculated, in a supercell of 80 atoms whose images lie 10.3 Å apart. There, at one mean-value k-point, away from Γ, VASP relaxed twelve defect structures with PBEsol, and then, with r²SCAN, the best at each charge that the defect held. A relaxation stops, often at its first step in the second functional, once it is predicted to gain under 4 meV more in the first or 8 meV in the second, and that gain is counted. One that runs out of steps may have up to 50 meV left. The size correction (after Kumagai and Oba) uses a static permittivity of 7.4 to 9.6 by axis. Of three sites it is on the one that is lowest at a charge of +2, by 0.50 and 0.55 eV in PBEsol. Its other charges were started only there, and on another site its levels may differ. Of the four sites that O has, only three were calculated.", "VASP then ran DD-RSH-CAM on five of the defect's structures and on the perfect cell, with the atoms held. Those are the states that were stable in r²SCAN or might become so, and the hybrid hasn't tested any other charge. The valence-band top is the perfect cell's highest level, moved by r²SCAN's step from its k-point to the true top, and the gap of 9.4 eV is DD-RSH-CAM's by our DFT code. DD-RSH-CAM's share of exact exchange falls from 100% at short range to 37% at long range, which is the inverse of the crystal's electronic permittivity, and is half way between at 0.3 Å.", "As the Fermi level rises through the gap, the defect's charge goes from +2 to 0, then −1, then −2. (+2/0) lies 4.37 eV above the valence-band top and 5.07 eV below the conduction-band bottom. It takes more than one electron at once, but there the charge +1 lies 0.04 eV higher, so near that a negative U isn't shown. (0/−1) lies 7.62 eV above the valence-band top and 1.82 eV below the conduction-band bottom. (−1/−2) lies 8.47 eV above the valence-band top and 0.97 eV below the conduction-band bottom.", "Counting from the valence-band top, the study from r²SCAN's energies, in HSE06's gap of 6.7 eV, has (+2/+1) at 2.34 eV; (+1/0) at 2.35 eV; (0/−1) at 5.41 eV; (−1/−2) at 6.18 eV. That puts (+2/+1) 4.38 eV, (+1/0) 4.37 eV, (0/−1) 1.31 eV and (−1/−2) 0.54 eV below HSE06's conduction-band bottom.", "At a charge of +2, one C atom nearby moves 1.2 Å away from the site, and then has 3 O at 1.23 to 1.47 Å. At a charge of 0, its nearest C (at first 1.30 Å away) moves about 0.3 Å inwards. At a charge of −1, with one unpaired electron and 54% of the atoms' spin on one C, its nearest C (at first 1.30 Å away) moves about 0.25 Å inwards. At a charge of −2, its nearest C (at first 1.30 Å away) moves about 0.15 Å inwards.", "At a charge of +2, DD-RSH-CAM leaves a force of 1.6 eV/Å, net of any in the perfect cell, on an atom, so that state might gain up to some tenths of an eV by relaxing.", "In the study in r²SCAN, the last electron at a charge of −1 and −2 is bound hardly more deeply, if at all, than one that traps itself in the perfect crystal, which gains 1.86 eV with its self-interaction avoided. So it may belong or pass to the host, and those charges may not be stable. In our tests on nine oxides of Zn, Cd or main-group metals, DD-RSH-CAM's gap was always wider than the measured one, by 0.7 eV on average. So this gap may be too wide, and levels may lie nearer one edge or both than is given."]}, "run_times": {"this_property": ["Our DFT code, r²SCAN DFPT permittivity and Born charges with their ground state (20 atoms, 36 k-points, further k-points of its own for the field's response): 12 s on 16 vCPUs (AMD EPYC).", "Our DFT code, RPA@r²SCAN dielectric matrix at one q-point with its ground state (20 atoms, 2 k-points, 1,113 empty bands, 150 eV screening cutoff): 30 s on 16 vCPUs (AMD EPYC).", "Our DFT code, DD-RSH-CAM single point (20 atoms, 24 k-points): 56 s on 16 vCPUs (AMD EPYC).", "Our DFT code, DD-RSH-CAM's screened stand-in single point with band energies (20 atoms, 24 k-points, bands at 2 k-points): 1.8 min on 16 vCPUs (AMD EPYC).", "Our DFT code, r²SCAN single point (20 atoms, 36 k-points): 9 s on 4 vCPUs (AMD EPYC).", "Our DFT code, HSE06 single point with band energies (20 atoms, 24 k-points, bands at 2 k-points): 53 s on 16 vCPUs (AMD EPYC).", "Our DFT code, r²SCAN single point with band energies (20 atoms, 72 k-points, bands at 4 k-points): 15 s on 4 vCPUs (AMD EPYC).", "Our DFT code, r²SCAN DFPT Γ-point phonons, permittivity and Born charges with their ground state (20 atoms, 36 k-points, further k-points of its own for the field's response): 36 s on 16 vCPUs (AMD EPYC).", "pydefect, finite-size charge corrections, 18 runs: 1 to 3 s each on 4 vCPUs (AMD EPYC), summing to 37 s.", "Its runs, timed or not, include those on the perfect crystal, and the semilocal search for the defect's structures."]}}